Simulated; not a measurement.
{"formula": "La4SbP2Se", "space_group": "P2/m", "property": "orbital make-up of the electronic states", "method": {"name": "r²SCAN+rVV10, with Löwdin's projections of the states", "program": "our DFT code", "known_error": "In our tests on 61 crystals, our DFT code and VASP agreed within 0.05 eV on a centre and 1 point on a share nine times in ten, but another choice of orbitals often changes a share by 10 to 60% of itself, and typically moves a centre by 0.1 eV, or by 0.3 for an early metal's d and 0.7 for a metal's p."}, "notes": ["Our DFT code projects the states on free atoms' orbitals, made orthogonal by Löwdin's method, and our own script averages over energy, so counts and shares are approximate.", "A shell's centre is the mean energy of the middle 80% of its filled states, over all its element's atoms, and its marks are the means around their 10% and 90% points. Its count includes its share of the bonds, so a formally empty shell has one too.", "Energies are from the Fermi level, and states are counted down to −12 eV, or −17 for La 5d, Sb 5s, Sb 5p, P 3p and Se 4p. A shell may have gaps between its marks, so its centre is a mean and needn't be a level. Weight in a distant band can pull a mark far out, and the centre too.", "Densities of states are of both spins, and are converged to about 5%, except beside narrow peaks and in dips. Those at the Fermi level are averaged over about 0.1 eV, so beside a steep edge they take in its tail.", "The rest of the states lies in shells that aren't named, such as most elements' outer s, or in no orbital, as between the atoms. Most metals' empty p shells aren't projected on, so their neighbours' counts and shares take in part of that weight.", "The d shell of La is wide enough to take in part of the neighbours' states, so its weight in the filled states and at the Fermi level can be too high.", "The f shell of La is empty in the free atom, so its count is mixed in from other states, and its weight in the filled states and at the Fermi level depends much on the projection.", "These states are calculated without spin–orbit coupling, which would split Sb 5p and Se 4p."], "values": {"filled_shells": {"La 5d": {"electrons_per_atom": 2.0, "centre_eV": null, "lower_mark_eV": null, "upper_mark_eV": -0.9}, "La 4f": {"electrons_per_atom": 0.2, "centre_eV": -2.11, "lower_mark_eV": -4.8, "upper_mark_eV": -0.6}, "Sb 5s": {"electrons_per_atom": 1.5, "centre_eV": -8.91, "lower_mark_eV": -9.1, "upper_mark_eV": -8.5}, "Sb 5p": {"electrons_per_atom": 3.7, "centre_eV": -2.06, "lower_mark_eV": -3.3, "upper_mark_eV": -1.4}, "P 3p": {"electrons_per_atom": 3.8, "centre_eV": -2.5, "lower_mark_eV": -3.3, "upper_mark_eV": -1.8}, "Se 4p": {"electrons_per_atom": 4.6, "centre_eV": -3.84, "lower_mark_eV": -4.3, "upper_mark_eV": -2.7}}, "states_at_the_fermi_level_per_eV_per_atom": 0.28, "mean_states_per_eV_per_atom_in_ranges_from_the_fermi_level": {"−1.5 to 0 eV": 0.18, "−0.3 to 0 eV": 0.23, "0 to 0.3 eV": 0.4, "0 to 1.5 eV": 0.63}, "shares_at_the_fermi_level_percent": {"La 5d": 74, "La 4f": 10, "P 3p": 5, "Sb 5p": 4, "Se 4p": 2, "the rest": 4}, "states_at_the_fermi_level_per_eV_per_atom_of_its_element": {"La 5d": 0.42, "La 4f": 0.058, "Sb 5s": 0.001, "Sb 5p": 0.1, "P 3p": 0.056, "Se 4p": 0.044}}, "structure": {"cell": {"a": 7.533, "b": 4.355, "c": 7.615, "beta": 109.3}, "sites": [["La", "2m", 0.247, 0, 0.7325], ["La", "2n", 0.2595, 0.5, 0.2683], ["Sb", "1a", 0, 0, 0], ["P", "1f", 0, 0.5, 0.5], ["P", "1g", 0.5, 0, 0.5], ["Se", "1e", 0.5, 0.5, 0]], "relaxed_in": "r²SCAN+rVV10", "starting_structure": "a calculated one from the Alexandria database"}, "ground_state": {"method": "r²SCAN+rVV10", "program": "our DFT code", "energy_above_hull_meV_per_atom": 21, "magnetic_order": "none"}, "notes_on_the_results": {"notes": ["Part of La 5d lies far down, among the s bands, which pull its lower mark down to −8.1 eV, and can pull its centre too, which comes out at −2.93 eV, so neither is given as a value.", "Within 1.5 eV of the Fermi level the density of states, per eV and atom and averaged over about 0.1 eV, is highest (1.25) at the upper end of that range. Within 1.5 eV of the Fermi level it is lowest (0.035) at −0.85 eV."]}, "run_times": {"this_property": ["Our DFT code, r²SCAN+rVV10 single point with density of states (8 atoms, 200 k-points, 1,350-point k-mesh for the density of states): 47 s on 16 vCPUs (AMD EPYC)."]}}